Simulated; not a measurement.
{"material": "amorphous Si₆₆Ba₁₈Al₁₆ oxynitride with 59% N", "nominal_atomic_percent": {"Al": 6.83, "Ba": 7.68, "N": 33.83, "O": 23.51, "Si": 28.16}, "how_its_cells_were_made": "The learned potential PET-MAD-S 1.6 cooled 6 melts of about 102 atoms (starting temperature 3900 to 4300 K) at 85 to 95 K/ps, with its pressure corrected to DFT's, to 45% of their starting temperature, and then to 300 K in a few ps. VASP, in r²SCAN+rVV10 without spin, then relaxed each glass's atoms and volume at 0 K. Springs kept the hot anions from pairing. So fast a quench leaves more disorder than a real glass has, and the composition may really crystallise or unmix.", "cells": 6, "density": {"method": "The volume that VASP's r²SCAN+rVV10 gave after the learned potential's quench.", "known_error": "It was 4% from the measured density (root mean square) in 45 oxide glasses and dense films.", "g_per_cm3": 3.53}, "thermal_conductivity": {"method": "Calculated by the harmonic theory of Allen and Feldman, in r²SCAN+rVV10 without spin, by our plane-wave PAW DFT code. That relaxed each cell's atoms again at its volume, to 0.003 eV/Å, and found its force constants by perturbation theory, at 500 eV and Γ. They were interpolated to 4×4×4 wavevectors, with the long-ranged forces of the Born charges. A mode's diffusivity sums its couplings to the others by the heat flux, and we gave that sum's delta function a Gaussian's standard deviation of 1.5 to 1.6 meV, which is four spacings of the lower half of the modes. The modes have Bose–Einstein statistics, and the structure is frozen at every temperature. Anharmonicity, the long free paths of sound waves, any electrons' heat and a film's interfaces are left out.", "known_error": "It usually reads low, and it failed its check on films. For about 55 bulk oxide glasses at room temperature, it gave a median 0.8 of the measured value, and 0.65 to 1.1 for eight in ten. About a quarter of those were measured as diffusivities, which we multiplied by our own heat capacities. For 19 oxide and nitride films the median was 0.8 too, but that range was 0.5 to 1.6, and it predicted the changes between one laboratory's films no better than assuming none. In–Zn and In–Ga–Zn oxides read 0.45 to 0.75, and no oxide of Hf or Zr could be checked. Other temperatures are nearly unchecked, and the cold values can be much lower still, as Si₃N₄'s was at 100 K.", "numerical_tests": "In tests on three to fourteen oxide cells each, other k-points, a higher cutoff or HSE06 moved the value at 300 K by under 2%. Twice the atoms moved Al₂O₃'s by 2%, and SiO₂'s by −1 ± 8%. VASP's force constants, with our own sum, agreed within 3% in two cells.", "at_300_k_w_per_m_k": 0.833, "its_standard_error_over_the_cells": 0.02, "by_cell_at_300_k_w_per_m_k": {"1": 0.918, "2": 0.812, "3": 0.86, "4": 0.867, "5": 0.749, "6": 0.791}, "thermal_diffusivity_at_300_k_mm2_per_s": 0.439, "by_temperature_w_per_m_k": {"100 K": 0.345, "150 K": 0.524, "200 K": 0.659, "250 K": 0.758, "300 K": 0.833, "400 K": 0.933, "500 K": 0.994, "600 K": 1.03}}, "minimum_thermal_conductivity": {"method": "Cahill and Pohl's formula, for comparison, with the speeds of sound from Voigt's averages of VASP's r²SCAN+rVV10 elastic constants. For those a learned potential proposed how the ions follow a strain.", "known_error": "For about 75 oxides and nitrides, the value at 300 K was a median 1.0 times the measured one, and 0.7 to 1.6 for eight in ten. Such cells' Young's moduli average about a fifth under the measured ones, so the speeds are probably a tenth low.", "longitudinal_and_transverse_speeds_km_per_s": [6.68, 3.77], "at_300_k_w_per_m_k": 1.2, "at_high_temperature_w_per_m_k": 1.4}, "thermodynamics": {"method": "Our harmonic sums over the same r²SCAN+rVV10 modes of our DFT code, at constant volume.", "known_error": "They weren't checked against measurements. They leave out anharmonicity, expansion, the glass transition and the configurational entropy.", "heat_capacity_j_per_g_k": {"100 K": 0.185, "150 K": 0.293, "200 K": 0.388, "250 K": 0.469, "300 K": 0.536, "400 K": 0.635, "500 K": 0.699, "600 K": 0.742}, "vibrational_entropy_at_300_k_j_per_k_and_mole_of_atoms": 14.6, "zero_point_energy_mev_per_atom": 96.7}, "vibrations": {"method": "Our sums over the same harmonic r²SCAN+rVV10 modes and Allen–Feldman diffusivities of our DFT code, with the cells pooled. A participation ratio is 1 where all atoms share a mode's energy equally.", "known_error": "They weren't checked against measurements. In four cells of various glasses, VASP's wavenumbers agreed within about 5 cm⁻¹ (root mean square). So small a cell describes the lowest band poorly, and overstates a localised mode's participation ratio.", "columns": ["per cent of the modes", "their mean diffusivity in mm²/s", "per cent of the conductivity at 300 K", "their mean participation ratio at Γ", "per cent of the infrared intensity at Γ, by the Born charges of every cell"], "by_wavenumber_per_cm": {"0 to 100": [7.0, 0.467, 12.0, 0.07, 0.8], "100 to 200": [10.4, 0.574, 20.9, 0.35, 1.7], "200 to 300": [12.0, 0.58, 22.8, 0.47, 2.0], "300 to 400": [12.8, 0.505, 18.9, 0.44, 4.1], "400 to 500": [11.4, 0.39, 11.3, 0.43, 6.8], "500 to 600": [8.2, 0.298, 5.2, 0.36, 6.7], "600 to 700": [7.9, 0.241, 3.3, 0.31, 9.1], "700 to 800": [8.0, 0.194, 2.2, 0.26, 14.5], "800 to 900": [6.6, 0.182, 1.3, 0.18, 18.5], "900 to 1000": [6.8, 0.21, 1.2, 0.17, 18.5], "1000 to 1100": [5.7, 0.216, 0.8, 0.14, 11.5], "1100 to 1200": [2.5, 0.115, 0.1, 0.05, 3.9], "1200 to 1300": [0.7, 0.044, 0.0, 0.03, 1.7]}}, "dielectric_response": {"method": "Perturbation theory in r²SCAN+rVV10 by our DFT code, on a shifted 2×2×2 mesh, with the ions' part from the harmonic modes at Γ. One soft mode can dominate that part in a cell, so these are medians over every cell.", "known_error": "These weren't themselves checked against measurements. In 356 oxide cells both constants were a median 2% above those of a method in VASP, whose static constant erred by about 25% against measured oxides. That one was 1.6 to 1.8 times too high for five of nine films with much La or Zr, and only 0.4 to 0.6 of the four highest measured constants, those of Nb₂O₅, SrTa₂O₆, LaLuO₃ and a bismuth borate.", "electronic_dielectric_constant": 3.48, "static_dielectric_constant": 9.97, "mean_born_charges_e": {"Al": 2.68, "Ba": 2.71, "N": -2.31, "O": -2.01, "Si": 3.06}}, "run_times": ["r²SCAN+rVV10 relaxation, perturbation theory with a field and Allen–Feldman sums in our DFT code, 6 runs (99 to 103 atoms): 408 to 484 s each on 16 vCPUs (AMD EPYC)."]}